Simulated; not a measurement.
{"formula": "Ti4AuC2", "space_group": "Cmcm", "property": "optical response and colour of a metal", "method": {"name": "r²SCAN", "program": "dft", "known_error": "In our tests on 21 metals, its reflectance near 633 nm missed the measured one by 4 percentage points in the median, but by 19 to 28 in copper, TiN and AuAl₂, and in an earlier test by 38 in VN."}, "notes": ["The spectrum is that of independent particles, without local fields or spin–orbit coupling. The free electrons' damping isn't calculated, but taken as 0.1 eV. The transitions between bands are smeared by 0.1 eV, and their lifetimes, which would smooth peaks and dips, are left out.", "A reflectance is a flat surface's at normal incidence, and the colour is that of its mirror reflection in daylight. They and ε are means over polarisations. The film is free-standing and has that mean ε, and the sunlight is AM1.5G. The sphere is far smaller than the wavelength, and a value for a range is a mean over photon energy.", "The lowest plasmon is taken as the first energy at which ε₁ rises through zero with an ε₂ under 2, or under 5 if that zero is sharp. The strongest peak of energy loss can lie far higher. Over 8 eV ε₁ often grazes zero, so the plasmon can be many eV wide, and another zero could have counted. Its energy hasn't been tested against measurement."], "values": {"unscreened_plasma_energy_of_free_electrons_eV": 3.12, "least_unscreened_plasma_energy_over_polarisations_eV": 1.94, "polarisation_of_plasmon_and_onset": "along a", "lowest_plasmon_eV": 15.2, "interband_onset_eV": null, "reflectance_percent": {"450 nm": 45, "550 nm": 45, "633 nm": 45, "650 nm": 46}, "permittivity_at_633_nm": {"ε1": 3.9, "ε2": 15}, "interband_ε2": {"0.5 eV": 54, "0.75 eV": 45, "1 eV": 36, "1.25 eV": 24, "1.5 eV": 17, "2 eV": 15, "3 eV": 14, "5 eV": 9.4}, "colour_CIELAB": {"L*": 73, "a*": 0, "b*": 0, "C*": 0}, "sunlight_absorbed_by_an_opaque_piece_percent": 47, "daylight_through_a_10_nm_film_percent": 29, "width_of_hyperbolic_range_eV": 0.0, "absorption_of_a_small_sphere_in_water_um2_per_um3": {"400 to 700 nm": 14, "700 to 1350 nm": 6.4}, "mean_interband_ε2_from_800_to_2500_nm": 35}, "structure": {"cell": {"a": 3.137, "b": 10.642, "c": 11.204}, "sites": [["Ti", "4a", 0, 0, 0], ["Ti", "4c", 0, 0.4138, 0.25], ["Ti", "8f", 0, 0.2585, 0.6034], ["Au", "4c", 0, 0.1091, 0.25], ["C", "8f", 0, 0.3654, 0.0581]], "relaxed_in": "r²SCAN", "starting_structure": "a calculated one from the Alexandria database"}, "ground_state": {"method": "r²SCAN", "program": "dft", "energy_above_hull_meV_per_atom": 60, "magnetic_order": "none"}, "notes_on_the_results": {"notes": ["The free electrons' plasma energy is 3.12 eV (4.3 along a, 2.6 along b and 1.9 along c). The plasmon is given for light polarised along a, where the crystal conducts best. That polarisation's ε₁ first rises through zero at 1.86 eV, but with an ε₂ of 12 that is too damped to count as a plasmon. The lowest zero that is sharp, or has little loss, is the plasmon at 15.20 eV.", "For light polarised along a, the ε₂ of the transitions between bands is already over 1 at 0.3 eV, the lowest energy that is looked at, so no onset is given. A clear window, in which it stays under 1 just above the plasmon, is looked for only where the plasmon lies under 5 eV.", "At 633 nm, depending on the polarisation, it reflects 44% along a, 43% along b and 49% along c, a contrast of 6 points.", "The absorption of a small sphere of it in water has no strong, clear peak between 0.5 and 5 eV, but rises to 51 μm² per μm³ by 5 eV. The sphere's plasmon needs ε₁ near −3.5 and a small ε₂.", "From 0.3 eV, the lowest energy that is looked at, to 1.86 eV, ε₁ is negative for one polarisation and positive for another, and that is the widest of several such stretches. But to count as hyperbolic it has to be larger in size than ε₂ in both, and no such range is 0.05 eV wide. Within that stretch it comes nearest at 0.76 eV, where ε is −25 + 50i along a, 2.1 + 56i along b and 16 + 36i along c."]}, "run_times": {"this_property": ["r²SCAN single point with independent-particle optics (14 atoms, 324 k-points, 177 bands, k·p interpolation between the k-points): 3.6 min on 4 vCPUs (Intel Xeon)."]}}